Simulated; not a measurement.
{"formula": "Ag2MnSbSe4", "space_group": "Pmn2_1", "property": "relaxed structure and formation energy", "method": {"name": "r²SCAN+rVV10", "program": "dft"}, "notes": ["A learned potential took the relaxation's first steps, and DFT finished it. No distortion of lower symmetry was looked for, except any that an order of spins or orbitals brings, so the crystal may be unstable against one.", "The values with spin–orbit coupling rest on a further run, with no atom moved and the spins started along c. All the others leave it out.", "The hull is built from a list of measured and predicted phases of these elements, in the same method. Most of those were relaxed by a learned potential and then loosely by DFT, which in a few left the potential's cell as it was.", "In our tests the cohesive energies of 22 transition metals missed by 0.4 eV per atom on average, and a compound carries its elements' errors in proportion.", "A label such as Se1 counts that element's sites, in the structure's order.", "Our list of phases has no other structure of this formula, so none was compared.", "r²SCAN+rVV10 can give a metal moments that are too large, or that the real one lacks, and can choose the wrong order."], "caution": "Some of these results are doubtful; see the notes after them.", "values": {"formation_energy_eV_per_atom": -0.277, "energy_above_hull_meV_per_atom": 106, "cohesive_energy_eV_per_atom": 3.2, "band_gap_eV": 0.0, "states_at_fermi_level_per_eV_per_atom": 0.16, "unenhanced_sommerfeld_coefficient_mJ_per_K2_per_mol_of_atoms": 0.37, "density_g_per_cm3": 5.45, "volume_Å3_per_atom": 26.96, "magnetic_order": "ferromagnetic", "kind_of_order_is_decided_in_this_method": true, "net_moment_μB_per_formula_unit": 4.06, "formation_energy_with_spin_orbit_eV_per_atom": -0.274, "band_gap_with_spin_orbit_eV": 0.0, "states_at_fermi_level_with_spin_orbit_per_eV_per_atom": 0.16, "dimensions_of_bonding": 3, "is_polar": true, "nearest_neighbours_Å": {"Mn–Se": 2.47, "Sb–Se": 2.6, "Ag–Se": 2.62}, "neighbours": {"Ag": "4 Se at 2.62 to 2.65 Å [AgSe₄ tetrahedron, angles 104 to 116°]", "Mn": "4 Se (2 at 2.47, 1 at 2.49 and 1 at 2.52 Å) [MnSe₄ tetrahedron, angles 105 to 112°]", "Sb": "4 Se (1 at 2.60, 1 at 2.62 and 2 at 2.70 Å) [SbSe₄ tetrahedron, angles 105 to 119°]", "Se1": "1 Mn at 2.52 Å, 1 Sb at 2.60 Å and 2 Ag at 2.64 Å", "Se2": "1 Mn at 2.49 Å, 1 Sb at 2.62 Å and 2 Ag at 2.63 Å", "Se3": "1 Mn at 2.47 Å, 2 Ag at 2.62 and 2.65 Å and 1 Sb at 2.70 Å"}, "lowest_mixture_of_other_formulas": [{"formula": "AgSbSe2", "space_group": "C2/c", "share_of_atoms": 0.5, "formation_energy_eV_per_atom": -0.231, "structure_is_by_analogy": true}, {"formula": "Ag2Se", "space_group": "P2_12_12_1", "share_of_atoms": 0.188, "formation_energy_eV_per_atom": -0.125, "structure_is_from": "the Materials Project"}, {"formula": "MnSe2", "space_group": "P-3m1", "share_of_atoms": 0.188, "formation_energy_eV_per_atom": -0.685, "structure_is_by_analogy": true}, {"formula": "MnSe", "space_group": "P6_3/mmc", "share_of_atoms": 0.125, "formation_energy_eV_per_atom": -0.93, "structure_is_from": "the Materials Project"}], "energy_above_that_mixture_meV_per_atom": 106}, "structure": {"cell": {"a": 8.571, "b": 7.302, "c": 6.894}, "sites": [["Ag", "4b", 0.2493, 0.1861, 0], ["Mn", "2a", 0, 0.332, 0.5081], ["Sb", "2a", 0, 0.6841, 0.0139], ["Se", "2a", 0, 0.3496, 0.1436], ["Se", "2a", 0, 0.6512, 0.6351], ["Se", "4b", 0.2289, 0.1574, 0.6227]], "relaxed_in": "r²SCAN+rVV10", "before_relaxation": {"source": "a calculated one from the Alexandria database", "space_group": "Pmn2_1", "cell": {"a": 8.816, "b": 7.27, "c": 6.92}, "sites": [["Ag", "4b", 0.2497, 0.1801, 0], ["Mn", "2a", 0, 0.3362, 0.4992], ["Sb", "2a", 0, 0.6904, 0.0125], ["Se", "2a", 0, 0.3469, 0.1383], ["Se", "2a", 0, 0.6526, 0.6278], ["Se", "4b", 0.2183, 0.1687, 0.6183]]}}, "notes_on_the_results": {"notes": ["The states at the Fermi level are averaged over about 0.1 eV. Its bands overlap so little that this average may be what gives it most of them, so they and the Sommerfeld coefficient are only rough.", "Through its 4 Se, Ag shares corners with 4 Ag (Ag–Se–Ag 108 to 113°), 4 Mn and 4 Sb. Through its 4 Se, Mn shares corners with 8 Ag and 4 Sb. Through its 4 Se, Sb shares corners with 8 Ag and 4 Mn.", "The formation energy is relative to fcc Ag, antiferromagnetic δ-Mn (lower in r²SCAN+rVV10 than its usual form), rhombohedral Sb and trigonal Se.", "The MnSe₂ in the mixture lies 50 meV per atom below a measured form, which is in space group Pa-3 (COD 1010097).", "It has no gap, as the valence and conduction bands overlap, by at least 0.15 eV.", "With spin–orbit coupling it has no gap, as the valence and conduction bands, of both spins together, overlap by at least 0.16 eV. Without it there is none, as they overlap by at least 0.15 eV. The two overlaps come from different k-points, so a change in them needn't all be the coupling's.", "Its bands, in r²SCAN+rVV10, touch or overlap only slightly, and that functional can close a real gap."], "on_the_method": {"known_error": "On compounds with a large volume per atom in our tests, it missed measured formation enthalpies by 0.06 eV per atom and volumes by 1.7% on average. Its competing phases and elements may have used any of our builds. Put on one zero, their energies agreed within 0.13 meV per atom in nine of ten, but about one magnetic run in fifty ended in another state."}}, "run_times": {"relaxation_and_ground_state": ["The learned potential PET-OMat, first guess at the structure, which DFT may not use (16 atoms): 8 s on 4 vCPUs (AMD EPYC).", "r²SCAN+rVV10 single point (16 atoms, 24 k-points, spin-polarised): 33 s on 4 vCPUs (AMD EPYC).", "r²SCAN+rVV10 single point, 15 runs (spin-polarised): from 22 s (16 atoms, 120 k-points, light settings) to 3.5 min (64 atoms, 32 k-points, light settings) on 16 vCPUs (AMD EPYC), summing to 15 min.", "r²SCAN+rVV10 relaxation (16 atoms, 96 k-points, spin-polarised, 9 steps): 86 s on 16 vCPUs (AMD EPYC).", "r²SCAN+rVV10 single point with band energies, 7 runs (16 atoms, 216 k-points, spin-polarised): from 51 s (bands at 14 k-points) to 1.7 min (bands at 126 k-points) on 16 vCPUs (AMD EPYC), summing to 7.6 min.", "r²SCAN+rVV10 single point with density of states (16 atoms, 54 k-points, 432-point k-mesh for the density of states, spin-polarised): 53 s on 16 vCPUs (AMD EPYC).", "r²SCAN+rVV10+SOC single point with density of states (16 atoms, 54 k-points, 432-point k-mesh for the density of states): 2.5 min on 16 vCPUs (AMD EPYC).", "r²SCAN+rVV10+SOC single point with band energies (16 atoms, 54 k-points, bands at 22 k-points): 52 s on 16 vCPUs (AMD EPYC).", "Together these used 7.6 vCPU-hours."]}}